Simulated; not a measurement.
{"formula": "Mn0.5Ga0.5Ni", "space_group": "Pm-3m", "property": "random alloy", "of": {"alloy": "Mn1-xGaxNi", "x": 0.5}, "method": {"name": "r²SCAN on a special quasirandom cell of 60 atoms, at 0 K and without the entropy of mixing", "program": "The DFT code, and icet 4.0 for the arrangement", "known_error": "We have no test on such alloys, and in our tests on eight alloys of two metals, the mixing energy missed the measured or fitted one by 17 meV per atom on average, and by 48 in Cu–Au."}, "notes": ["The cell's spins were started in the ferromagnetic order that was found for MnNi. No other start was tried, so a lower state may exist, and a real alloy's spins may be disordered. The mixing energy is taken from each end member's own lowest state, which for NiGa has no moments.", "In our tests on metals, r²SCAN made strong magnets' moments 14% too large on average, and gave moments to many that have no magnetic order, which can also shift a mixing energy.", "The distances are means over each shared site's 8 nearest atoms in the structure that is given, and leave out any bond that the cell has formed since."], "caution": "Some of these results are doubtful; see the notes after them.", "structure": {"cell": {"a": 2.901}, "sites": [[{"Mn": 0.5, "Ga": 0.5}, "1a", 0, 0, 0], ["Ni", "1b", 0.5, 0.5, 0.5]], "relaxed_in": "r²SCAN", "starting_structure": "one between the relaxed MnNi and NiGa, both begun in the structure of MnNi, which is a calculated one from the Materials Project"}, "values": {"mixing_energy_meV_per_atom": -13.2, "interaction_parameter_eV_per_shared_site": -0.106, "formation_energy_eV_per_atom": -0.34, "net_spin_moment_μB_per_atom": 1.22, "mean_sizes_of_spin_moments_in_atomic_spheres_μB": {"Mn": 3.71, "Ni": 0.59}, "density_g_per_cm3": 8.29, "volume_Å3_per_atom": 12.12, "volume_above_vegards_law_percent": 0.2, "mean_lengths_of_the_given_structures_bonds_Å": {"Mn–Ni": 2.53, "Ga–Ni": 2.5}}, "ground_state": {"method": "r²SCAN", "program": "dft", "energy_above_hull_meV_per_atom": 51}, "notes_on_the_results": {"notes": ["The cell didn't keep the structure that is given, since it was strained by 7%, so its values are those of a distorted form.", "Among measured and predicted phases the hull is of Ni2MnGa (I4/mmm), and lies 64 meV per atom below the end members in this structure, from which the mixing energy is taken.", "The mixing energy takes the end members on the cell's own k-points, and would be −12.9 meV per atom with them on their usual meshes. In our tests on small cells of metals, the k-points left errors of up to 4 meV per atom in the mixing energy.", "The structure is the supercell's average, in MnNi's symmetry, and the atoms lie up to 0.10 Å from its sites. A learned potential took the relaxation's first steps, and DFT finished it.", "The formation energy is relative to α-Ga, antiferromagnetic δ-Mn (lower in r²SCAN than its usual form) and ferromagnetic fcc Ni.", "The crystal lies 51 meV per atom above another structure of this formula, one from the Materials Project in space group I4/mmm. That structure has a formation energy of −0.391 eV per atom and 12.0 Å³ per atom, and is listed with 4 atoms in its primitive cell. On its own mesh of k-points, that structure's gap is zero in r²SCAN. The Materials Project or the COD lists a sample in that space group."]}, "run_times": {"this_property": ["r²SCAN single point, 7 runs (spin-polarised): from 2 s (2 atoms, 500 k-points) to 26 s (8 atoms, 864 k-points, light settings) on 4 vCPUs, summing to 78 s.", "r²SCAN relaxation, 7 runs (spin-polarised): from 8 s (4 atoms, 768 k-points, 2 steps) to 39 s (4 atoms, 4,212 k-points, 5 steps) on 4 vCPUs, summing to 2.3 min.", "r²SCAN single point (2 atoms, 3,456 k-points, spin-polarised, light settings): 7 s on 4 vCPUs (Intel Xeon 6975P-C).", "r²SCAN single point with band energies, 3 runs (2 atoms, 8,788 k-points, spin-polarised): from 8 s (bands at 4 k-points) to 33 s (bands at 288 k-points) on 4 vCPUs, summing to 54 s.", "The learned potential PET-OMat, first guess at the structure, which DFT may not use (2 atoms): 7 s on 4 vCPUs (Intel Xeon).", "r²SCAN single point, 7 runs (2 atoms): from 5 s (3,456 k-points, light settings) to 53 s (4,200 k-points, spin-polarised) on 4 vCPUs (Intel Xeon), summing to 1.8 min.", "r²SCAN single point (60 atoms, 140 k-points, spin-polarised): 9.4 min on 16 vCPUs (AMD EPYC).", "r²SCAN relaxation, 3 runs (2 atoms): from 7 s (13×13×13 k-mesh, 5 steps) to 9 s (8,192 k-points, 4 steps) on 4 vCPUs (Intel Xeon), summing to 25 s.", "r²SCAN relaxation (60 atoms, 64 k-points, spin-polarised, 5 steps): 9.8 min on 16 vCPUs (AMD EPYC).", "r²SCAN single point with band energies (2 atoms, 2,048 k-points, bands at 288 k-points): 5 s on 4 vCPUs (Intel Xeon).", "The learned potential PET-OMat, relaxations of the shaken end members, with the choice of their supercell (60 atoms): 18 s on 4 vCPUs (Intel Xeon).", "icet and the learned potential PET-OMat, search for a special quasirandom structure, and its relaxation to start DFT from (60 atoms): 42 s on 4 vCPUs (Intel Xeon).", "Together these used 5.6 vCPU-hours.", "Its runs, timed or not, include those on its pure end members."]}}